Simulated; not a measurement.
{"material": "amorphous SiO₂/largely crystalline HfO₂ with an oxide layer of 50% Ta and 50% Y, at 3.6×10¹⁴ cations/cm²", "family": "thinner and thicker dipole layers between amorphous silica and largely crystalline hafnia", "design": {"dopant": "Y", "codopant": "Ta", "share": 50, "cations": 4}, "added_cations_1e14_per_cm2": {"Ta": 1.81, "Y": 1.81}, "method": "Learned potentials made this structure. NEP89 quenched the two films, and PET-MAD relaxed them, and then, with every mass set to 25 u, melted the middle of the stack at 5000 K, held it at 3200 K for 4.5 ps, cooled it to 1400 K in 9 ps and then to 100 K, and relaxed it. r²SCAN at 500 eV (PAW, Γ point, dipole correction) then relaxed it for up to 12 steps, towards 0.12 eV/Å. Atoms tagged 0 stayed where the potentials put them, and those tagged 2 moved as one body. The undoped stacks' and crystalline oxides' values were calculated beforehand in the DFT code, with the same PAW files. A threshold shift is the vacuum step of a blank, which is the same stack with a layer of HfO₂, less this stack's. The blank's layer has as many cations as this one. What HSE06 adds to the blank is taken from a blank with eight. No cell was tested for whether bonds still join the silica to the hafnia.", "check_against_measurements": "At this dose the method failed its check. With La, Al and Y, mean shifts from the blank were 0.165 V off, where predicting no shift gives 0.166, though the three came out in the measured order. From the stack with no layer, which wasn't the check's zero, they were 0.05 V off. The measured values were interpolated or scaled from other doses, and the other elements and quantities are unchecked at this one. Measured with Ta alone, in other stacks: about +0.1 V from a cap of unknown dose (Sato et al., VLSI Symposium 2008). Measured with Y alone, in other stacks: −0.14 V for 0.1 nm of its oxide, and −0.22 V for 0.7 nm (Zheng et al., IEEE Transactions on Electron Devices, 2022).", "limits": "There is no silicon channel, gate metal or fixed charge, and the layer was put at the interface by hand. The potentials have no explicit long-range electrostatics. PET-MAD's energies favour large dipoles more than r²SCAN's do, so it probably exaggerates differences between layers. The slab's free faces can set its gap. The melt's height is fixed by an assumed volume for each oxide, which the added thickness mostly repeats.", "note": "This is one small glass. Its step scatters from glass to glass by 0.6 to 1.2 V, depending on the layer, so only the mean of many is a prediction. A state's shares are as the DFT code divides it among the atoms, and another division would give other shares.", "zero_of_the_shifts": "The blank only adds HfO₂ to HfO₂, which should shift nothing, yet its vacuum step lies 0.21 ± 0.05 V from that of the stack with no layer, for an unknown cause. So the zero of these shifts is unsure by about that much, and those from the blank were mostly more negative than the measured ones. This layer's mean shift is negative from the blank and positive from the stack with no layer, so the calculation doesn't show which way it moves a threshold.", "threshold_shift_of_all_cells_V": {"mean": -0.13, "standard_error": 0.082, "cells": 127, "mean_from_the_stack_with_no_layer": 0.084}, "r2SCAN": {"vacuum_step_hafnia_less_silica_eV": -1.04, "slab_gap_eV": 4.401, "highest_filled_state_shares": {"Si": 0.0, "O": 0.95, "Hf": 0.04, "Y": 0.0, "Ta": 0.0}, "lowest_empty_state_shares": {"Si": 0.0, "O": 0.37, "Hf": 0.12, "Y": 0.01, "Ta": 0.5}, "threshold_shift_V": -0.492, "largest_force_left_eV_per_angstrom": 0.608, "dopants": {"Ta": {"effective_coordination_number": 5.34, "oxygen_bond_angstrom": 1.963, "share_of_its_oxygens_on_Si": 0.1, "share_of_its_oxygens_on_Hf": 0.9}, "Y": {"effective_coordination_number": 5.19, "oxygen_bond_angstrom": 2.225, "share_of_its_oxygens_on_Si": 0.42, "share_of_its_oxygens_on_Hf": 0.67}}, "Si_O_Si_bridges": 44, "oxygens_on_one_Si": 8, "O_O_bonds": 0}, "structure_from_the_learned_potentials": {"cell_angstrom": [10.5, 10.5, 28.0], "elements": "Si O O Si O O O O O O O O O O Si O O O O Si O Si O Si O O O Si O O Si O Si Si O O O O O Si O O Si Si Si Si Si O O O O O O Si Si O O O Si Si Si Si O O O O O O Si Si O O O O Hf O O Hf Hf O O Hf O O O O O Hf Hf O O Hf Hf O O Hf O O O O O Hf O O O Hf Hf Hf O O Hf O O O Hf O O O O O O O O Hf O Hf Hf Hf Hf O O O O O O O O Hf Hf Hf Hf O O O Y Ta O O O O O O O Y Ta O", "tags": "100111110011010010000000101011011001100100010100000110010011110011111001221221222221111112221121211121212221121212221122112211212111221212221111111111111111", "positions_angstrom": [[5.778, 5.756, 9.899], [6.033, 1.217, 6.405], [3.886, 8.082, 8.721], [3.486, 3.606, 13.936], [1.65, 0.93, 11.912], [9.943, 6.976, 11.312], [10.48, 0.552, 9.578], [6.492, 4.387, 10.361], [4.447, 2.524, 8.132], [1.002, 2.716, 5.369], [3.65, 2.504, 12.776], [7.372, 2.29, 11.211], [8.086, 0.843, 8.091], [1.601, 7.9, 10.04], [3.244, 1.565, 8.662], [6.092, 9.52, 7.938], [3.585, 5.129, 13.181], [9.304, 9.105, 8.14], [6.905, 5.936, 6.134], [1.547, 9.244, 5.972], [5.449, 5.414, 8.384], [9.769, 4.477, 8.601], [0.288, 3.91, 7.501], [2.596, 6.413, 6.095], [6.287, 8.917, 12.829], [10.462, 9.365, 5.693], [8.177, 10.326, 10.5], [6.982, 0.121, 7.108], [4.542, 3.353, 15.144], [4.413, 5.79, 10.786], [2.14, 1.703, 5.983], [8.75, 4.722, 11.591], [4.555, 6.195, 12.356], [4.805, 9.402, 8.909], [7.857, 9.764, 6.039], [8.81, 3.384, 9.329], [7.569, 0.643, 13.122], [8.753, 5.523, 7.911], [1.642, 5.239, 5.497], [3.209, 1.314, 11.798], [5.622, 3.816, 6.233], [9.032, 7.354, 6.076], [8.516, 5.862, 6.347], [8.151, 0.988, 11.691], [4.952, 2.414, 6.581], [0.295, 0.508, 11.199], [9.152, 8.893, 6.505], [4.192, 6.049, 6.076], [2.104, 0.169, 5.431], [2.278, 7.878, 5.39], [9.487, 4.816, 5.486], [3.218, 1.838, 10.252], [0.073, 9.454, 11.599], [5.515, 5.344, 6.748], [2.284, 7.912, 8.473], [5.261, 9.402, 10.449], [2.138, 6.531, 7.65], [2.01, 1.713, 7.619], [9.028, 10.441, 9.073], [0.745, 7.998, 11.458], [10.267, 5.335, 11.331], [7.868, 3.686, 10.617], [3.814, 0.082, 8.499], [1.738, 9.137, 7.576], [0.199, 5.036, 9.803], [9.697, 1.427, 11.917], [6.735, 6.999, 10.182], [4.031, 0.003, 12.304], [4.889, 9.144, 12.013], [0.465, 4.179, 5.911], [3.65, 2.209, 5.634], [6.024, 6.062, 12.963], [7.204, 10.144, 22.565], [1.956, 3.133, 22.582], [9.989, 6.417, 17.283], [1.956, 10.138, 22.57], [4.399, 6.63, 22.631], [2.211, 8.495, 18.313], [5.828, 3.133, 21.091], [9.643, 3.137, 22.628], [7.203, 3.141, 22.558], [0.583, 10.139, 21.099], [9.645, 6.64, 22.622], [8.628, 8.132, 13.857], [8.599, 6.507, 18.781], [6.395, 1.778, 16.869], [8.824, 4.753, 16.979], [1.67, 5.699, 14.28], [7.329, 4.871, 18.511], [1.956, 6.64, 22.581], [4.399, 3.128, 22.626], [0.585, 3.14, 21.107], [2.187, 4.976, 18.562], [9.058, 8.23, 16.997], [9.968, 4.888, 20.813], [7.551, 8.254, 18.502], [1.992, 8.386, 20.619], [0.831, 10.08, 18.917], [6.029, 10.256, 18.806], [5.8, 10.243, 15.442], [7.24, 8.388, 20.614], [7.439, 9.752, 14.421], [9.967, 8.389, 20.807], [0.806, 6.732, 18.863], [1.995, 4.891, 20.626], [8.498, 8.388, 22.196], [3.248, 1.381, 22.204], [7.532, 1.452, 18.525], [3.917, 1.257, 17.005], [7.242, 4.896, 20.61], [2.346, 1.385, 18.46], [4.399, 10.131, 22.629], [0.936, 1.434, 17.077], [9.645, 10.138, 22.622], [8.495, 1.388, 22.193], [7.239, 1.389, 20.607], [4.037, 7.779, 12.361], [6.117, 6.593, 18.958], [9.967, 1.392, 20.809], [4.712, 1.382, 20.807], [3.359, 10.122, 18.748], [3.044, 6.36, 15.465], [4.717, 4.884, 20.816], [3.248, 8.38, 22.204], [3.41, 3.394, 18.126], [10.451, 8.425, 14.675], [8.495, 4.888, 22.196], [10.033, 10.249, 17.24], [5.83, 10.134, 21.096], [0.943, 3.127, 19.04], [3.7, 8.723, 16.796], [0.992, 8.77, 16.577], [1.992, 1.393, 20.619], [4.716, 8.382, 20.813], [5.881, 4.759, 16.978], [7.205, 6.64, 22.575], [9.426, 10.113, 15.203], [0.586, 6.639, 21.104], [5.834, 6.634, 21.101], [3.251, 4.882, 22.209], [10.092, 3.129, 17.495], [8.551, 10.119, 18.655], [3.288, 6.628, 18.381], [6.254, 8.367, 17.001], [7.626, 7.143, 12.104], [5.017, 3.014, 16.98], [1.202, 7.772, 13.058], [0.885, 4.785, 17.075], [6.031, 3.111, 18.945], [0.009, 6.511, 15.216], [8.957, 1.519, 17.034], [0.826, 5.079, 12.449], [8.644, 3.166, 18.928], [4.747, 6.724, 16.755], [4.967, 10.059, 17.15], [2.019, 3.763, 14.57]]}, "structure_after_r2SCAN": {"cell_angstrom": [10.5, 10.5, 28.0], "elements": "Si O O Si O O O O O O O O O O Si O O O O Si O Si O Si O O O Si O O Si O Si Si O O O O O Si O O Si Si Si Si Si O O O O O O Si Si O O O Si Si Si Si O O O O O O Si Si O O O O Hf O O Hf Hf O O Hf O O O O O Hf Hf O O Hf Hf O O Hf O O O O O Hf O O O Hf Hf Hf O O Hf O O O Hf O O O O O O O O Hf O Hf Hf Hf Hf O O O O O O O O Hf Hf Hf Hf O O O Y Ta O O O O O O O Y Ta O", "tags": "100111110011010010000000101011011001100100010100000110010011110011111001221221222221111112221121211121212221121212221122112211212111221212221111111111111111", "positions_angstrom": [[5.634, 5.727, 9.92], [6.033, 1.217, 6.405], [3.886, 8.082, 8.721], [3.332, 3.76, 13.696], [1.509, 1.061, 11.999], [9.892, 6.969, 11.253], [10.446, 0.446, 9.672], [6.305, 4.344, 10.408], [4.447, 2.524, 8.132], [1.002, 2.716, 5.369], [3.57, 2.684, 12.54], [7.309, 2.225, 11.0], [8.086, 0.843, 8.091], [1.541, 7.927, 9.982], [3.244, 1.565, 8.662], [6.092, 9.52, 7.938], [3.201, 5.36, 13.088], [9.304, 9.105, 8.14], [6.905, 5.936, 6.134], [1.547, 9.244, 5.972], [5.449, 5.414, 8.384], [9.769, 4.477, 8.601], [0.288, 3.91, 7.501], [2.596, 6.413, 6.095], [6.063, 8.822, 12.837], [10.462, 9.365, 5.693], [8.125, 10.22, 10.469], [6.982, 0.121, 7.108], [4.569, 3.682, 14.701], [4.211, 5.777, 10.709], [2.14, 1.703, 5.983], [8.552, 4.756, 11.49], [4.283, 6.303, 12.246], [4.805, 9.402, 8.909], [7.857, 9.764, 6.039], [8.72, 3.413, 9.25], [7.223, 0.602, 12.931], [8.753, 5.523, 7.911], [1.642, 5.239, 5.497], [3.072, 1.384, 11.757], [5.622, 3.816, 6.233], [9.032, 7.354, 6.076], [8.516, 5.862, 6.347], [7.977, 0.924, 11.614], [4.952, 2.414, 6.581], [0.196, 0.496, 11.297], [9.152, 8.893, 6.505], [4.192, 6.049, 6.076], [2.104, 0.169, 5.431], [2.278, 7.878, 5.39], [9.487, 4.816, 5.486], [3.034, 1.836, 10.205], [0.128, 9.418, 11.832], [5.515, 5.344, 6.748], [2.284, 7.912, 8.473], [5.254, 9.48, 10.443], [2.138, 6.531, 7.65], [2.01, 1.713, 7.619], [8.994, 10.407, 9.083], [0.741, 7.925, 11.406], [10.108, 5.307, 11.352], [7.726, 3.672, 10.508], [3.814, 0.082, 8.499], [1.738, 9.137, 7.576], [0.167, 4.951, 9.871], [9.514, 1.34, 11.953], [6.569, 6.976, 10.239], [3.874, 0.063, 12.227], [4.755, 9.216, 11.961], [0.465, 4.179, 5.911], [3.65, 2.209, 5.634], [5.696, 6.104, 12.955], [6.998, 10.556, 21.953], [1.75, 3.545, 21.97], [9.722, 6.783, 16.781], [1.75, 10.55, 21.958], [4.194, 7.042, 22.019], [2.076, 8.926, 17.776], [5.622, 3.546, 20.479], [9.438, 3.549, 22.016], [6.998, 3.553, 21.946], [0.377, 10.551, 20.486], [9.439, 7.052, 22.01], [8.469, 8.287, 13.597], [8.369, 6.903, 18.277], [6.003, 1.954, 16.439], [8.555, 5.143, 16.407], [1.391, 5.668, 14.367], [7.154, 5.254, 17.93], [1.75, 7.052, 21.969], [4.194, 3.54, 22.014], [0.38, 3.552, 20.495], [2.06, 5.484, 17.774], [8.956, 8.636, 16.554], [9.763, 5.3, 20.201], [7.384, 8.701, 17.922], [1.786, 8.798, 20.007], [0.651, 10.505, 18.329], [5.852, 10.524, 18.197], [5.342, 10.592, 14.846], [7.034, 8.8, 20.002], [7.165, 9.737, 14.323], [9.761, 8.802, 20.195], [0.634, 7.078, 18.209], [1.789, 5.303, 20.014], [8.292, 8.801, 21.584], [3.042, 1.793, 21.592], [7.34, 1.801, 17.948], [3.56, 1.71, 16.389], [7.036, 5.308, 19.997], [2.059, 1.82, 17.88], [4.193, 10.543, 22.017], [0.662, 1.83, 16.483], [9.439, 10.551, 22.009], [8.289, 1.8, 21.58], [7.033, 1.801, 19.995], [3.83, 7.882, 12.162], [5.916, 7.075, 18.306], [9.762, 1.804, 20.196], [4.506, 1.794, 20.195], [3.157, 10.588, 18.168], [2.8, 6.161, 15.764], [4.512, 5.297, 20.204], [3.042, 8.792, 21.592], [3.226, 3.765, 17.688], [10.352, 8.776, 14.156], [8.29, 5.3, 21.584], [9.858, 10.661, 16.646], [5.624, 10.546, 20.484], [0.712, 3.565, 18.396], [3.586, 9.064, 16.3], [0.882, 9.23, 15.969], [1.786, 1.805, 20.007], [4.51, 8.794, 20.201], [5.693, 5.139, 16.479], [6.999, 7.052, 21.963], [9.232, 10.387, 14.702], [0.38, 7.051, 20.492], [5.628, 7.047, 20.489], [3.045, 5.294, 21.597], [9.842, 3.489, 16.884], [8.394, 10.54, 18.105], [3.144, 7.142, 18.067], [6.316, 8.78, 16.196], [7.444, 7.006, 12.154], [4.779, 3.409, 16.571], [1.305, 7.596, 12.899], [0.584, 5.099, 16.339], [5.858, 3.504, 18.365], [-0.21, 6.911, 14.823], [8.672, 1.894, 16.401], [0.414, 4.956, 12.66], [8.426, 3.537, 18.335], [4.662, 7.14, 16.417], [4.691, 10.606, 16.561], [1.939, 3.715, 14.473]]}, "run_times": ["melt and quench of 2 cells with the learned potential PET-MAD, 64 runs (156 atoms): 2,221 to 5,518 s each on 4 vCPUs (AMD EPYC, Intel Xeon).", "r²SCAN relaxation, 127 runs (156 atoms): 96 to 543 s each on 16 vCPUs (AMD EPYC, Intel Xeon).", "HSE06 single point, 4 runs (156 atoms): 345 to 803 s each on 16 vCPUs (AMD EPYC, Intel Xeon)."]}